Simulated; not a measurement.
{"formula": "MnWMoO6", "space_group": "Pc", "property": "relaxed structure and formation energy", "method": {"name": "r²SCAN+U (U = 1.7 eV on Mn, 3 eV on W and 2.7 eV on Mo)", "program": "dft", "known_error": "On oxides and halides with a U in our tests, it missed measured formation enthalpies by 0.03 eV per atom and volumes by 1% on average. Its competing phases and elements may have used any of our builds. Put on one zero, their energies agreed within 0.13 meV per atom in nine of ten, but about one magnetic run in fifty ended in another state."}, "notes": ["A learned potential took the relaxation's first steps, and DFT finished it. No distortion of lower symmetry was looked for, except any that an order of spins or orbitals brings, so the crystal may be unstable against one.", "The values with spin–orbit coupling rest on a further run, with no atom moved and the spins started along c. All the others leave it out.", "The hull is built from a list of measured and predicted phases of these elements, in the same method. Most of those were relaxed by a learned potential and then loosely by DFT, which in a few left the potential's cell as it was.", "The energies of the metals with a U, and of O₂, F₂ and Cl₂, each have a shift that is fitted to measured formation enthalpies.", "A label such as O1 counts that element's sites, in the structure's order.", "The formation energy is relative to Mn's fitted energy, W's fitted energy, Mo's fitted energy and O₂'s fitted energy.", "Our list of phases has no other structure of this formula, so none was compared.", "The formation energy isn't corrected for spin–orbit coupling.", "The gap in r²SCAN+U may be too narrow, but a U on Mo or W can also open a gap in a crystal that is really a metal.", "r²SCAN+U can choose the wrong magnetic order, or give one to a crystal that really has none.", "With a U, an order of the d orbitals can distort a crystal far more than it really does."], "caution": "Some of these results are doubtful; see the notes after them.", "values": {"formation_energy_eV_per_atom": -2.12, "energy_above_hull_meV_per_atom": 68, "band_gap_eV": 1.01, "gap_is_direct": false, "least_direct_gap_eV": 1.3, "density_g_per_cm3": 6.87, "volume_Å3_per_atom": 11.57, "magnetic_order": "ferrimagnetic", "kind_of_order_is_decided_in_this_method": true, "net_moment_μB_per_formula_unit": 3.0, "band_gap_with_spin_orbit_eV": 1.0, "dimensions_of_bonding": 3, "is_polar": true, "nearest_neighbours_Å": {"W–O": 1.88, "Mo–O": 1.97, "Mn–O": 2.1}, "neighbours": {"Mn": "6 O at 2.10 to 2.22 Å [MnO₆ octahedron, angles 76 to 101°]", "W": "6 O at 1.88 to 1.98 Å [WO₆ octahedron, angles 80 to 97°]", "Mo": "6 O at 1.97 to 2.10 Å [MoO₆ octahedron, angles 75 to 99°]", "O1, O2, O3, O4, O5 and O6": "1 W at 1.88 to 1.98 Å, 1 Mo at 1.97 to 2.10 Å and 1 Mn at 2.10 to 2.22 Å"}, "shortest_distances_of_other_pairs_Å": {"Mn–Mo": 3.06, "W–Mo": 3.11, "Mn–W": 3.12}, "lowest_mixture_of_other_formulas": [{"formula": "MnWO4", "space_group": "P2/c", "share_of_atoms": 0.667, "formation_energy_eV_per_atom": -2.255, "structure_is_from": "the Materials Project"}, {"formula": "MoO2", "space_group": "P4_2/mnm", "share_of_atoms": 0.333, "formation_energy_eV_per_atom": -2.052, "structure_is_from": "the Materials Project"}], "energy_above_that_mixture_meV_per_atom": 68}, "structure": {"cell": {"a": 4.728, "b": 4.742, "c": 10.371, "beta": 116.39}, "sites": [["Mn", "2a", 0, 0.2457, 0], ["W", "2a", 0.3311, 0.257, 0.3358], ["Mo", "2a", 0.6728, 0.2447, 0.6708], ["O", "2a", 0.0508, 0.0297, 0.8296], ["O", "2a", 0.3103, 0.4424, 0.4927], ["O", "2a", 0.3969, 0.0495, 0.1883], ["O", "2a", 0.62, 0.4601, 0.8256], ["O", "2a", 0.6877, 0.072, 0.4975], ["O", "2a", 0.9925, 0.4545, 0.1874]], "relaxed_in": "r²SCAN+U (U = 1.7 eV on Mn, 3 eV on W and 2.7 eV on Mo)", "before_relaxation": {"source": "a calculated one from the Alexandria database", "space_group": "P4_2nm", "cell": {"a": 4.862, "c": 9.348}, "sites": [["Mn", "2a", 0, 0, 0], ["W", "2a", 0, 0, 0.3324], ["Mo", "2a", 0, 0, 0.6725], ["O", "4c", 0.1836, 0.1836, 0.4948], ["O", "4c", 0.1952, 0.1952, 0.1862], ["O", "4c", 0.2115, 0.2115, 0.8235]]}}, "notes_on_the_results": {"notes": ["The crystal's relaxation began in space group P4_2nm with 18 atoms in the primitive cell, and didn't keep that symmetry.", "Through its 6 O, Mn shares edges with 1 W and 1 Mo, and corners with 4 W and 4 Mo. Through its 6 O, W shares edges with 1 Mn and 1 Mo, and corners with 4 Mn and 4 Mo. Through its 6 O, Mo shares edges with 1 Mn and 1 W, and corners with 4 Mn and 4 W.", "Occupations of the d shells' natural orbitals, out of 1 for each spin, with U = 1.7 eV on Mn and 2.7 eV on Mo and 3 eV on W: Mn, majority 0.99 × 3, 0.97, 0.96 and minority 0.10 × 2, 0.03 × 3; W, majority 0.39 × 2, 0.37, 0.35, 0.29 and minority 0.39 × 2, 0.35, 0.33, 0.31; Mo, majority 0.97, 0.95, 0.36, 0.32, 0.29 and minority 0.33, 0.30, 0.23, 0.17, 0.14.", "The electrons with a U may settle in several states, and this is the lowest that a search found in this cell. The orbitals with a U have less symmetry than the starting structure, and the atoms were free to follow.", "The band gap runs from the top of the valence bands at the zone-boundary point k = (0.5, 0, 0) in the majority spin to the bottom of the conduction bands at the zone-boundary point k = (0.5, 0, 0) in the other. The least direct gap within one spin lies at the zone-boundary point k = (0.5, 0, 0). Here k is in the reciprocal axes of the conventional cell."]}, "run_times": {"relaxation_and_ground_state": ["The learned potential PET-OMat, first guess at the structure, which DFT may not use (18 atoms): 17 s on 4 vCPUs (AMD EPYC).", "r²SCAN+U single point, 8 runs (18 atoms, spin-polarised): from 13 s (24 k-points, light settings) to 62 s (75 k-points) on 4 vCPUs (AMD EPYC), summing to 4.1 min.", "r²SCAN+U single point, 28 runs (spin-polarised): from 12 s (18 atoms, 96 k-points, light settings) to 35 s (36 atoms, 48 k-points, light settings) on 16 vCPUs (AMD EPYC), summing to 11 min.", "r²SCAN+U search for the lowest filling of the orbitals, 3 runs (18 atoms, spin-polarised, light settings): from 17 s (12 k-points) to 5.4 min (18 k-points) on 4 vCPUs (AMD EPYC), summing to 7.4 min.", "r²SCAN+U relaxation, 7 runs (spin-polarised): from 32 s (18 atoms, 180 k-points, 2 steps) to 61 s (36 atoms, 24 k-points, 9 steps) on 16 vCPUs (AMD EPYC), summing to 5.0 min.", "r²SCAN+U single point with band energies, 3 runs (18 atoms, spin-polarised): from 13 s (36 k-points, bands at 18 k-points) to 44 s (180 k-points, bands at 116 k-points) on 16 vCPUs (AMD EPYC), summing to 92 s.", "r²SCAN+U+SOC single point with band energies (18 atoms, 36 k-points, bands at 18 k-points): 26 s on 16 vCPUs (AMD EPYC).", "Together these used 5.5 vCPU-hours."]}}